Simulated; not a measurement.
{"formula": "MgCu2Ag", "space_group": "Pmmn", "property": "electric field gradients and quadrupole couplings", "method": {"name": "r²SCAN", "program": "dft", "known_error": "In our tests on 74 crystals, 83 quadrupole couplings of various elements lay typically 10% from the measured ones, and within 25% four times in five, though small ones can be far off."}, "notes": ["The gradients are for atoms at rest. Vzz is the tensor's principal value of largest size. A coupling is the size of eQVzz/h, for the isotope's tabulated quadrupole moment Q (Stone, IAEA, INDC(NDS)-0833, 2021)."], "caution": "Some of these results are doubtful; see the notes after them.", "values": {"sites": {"Mg": {"Vzz_1e21_V_per_m2": 0.09, "asymmetry": 0.14, "isotope": "25Mg", "quadrupole_coupling_size_MHz": 0.455, "highest_NQR_line_MHz": 0.136}, "Cu": {"Vzz_1e21_V_per_m2": 0.88, "asymmetry": 0.34, "Vzz_axis": "along its bonds to Ag and Mg", "isotope": "63Cu", "quadrupole_coupling_size_MHz": 4.68, "highest_NQR_line_MHz": 2.39}, "Ag": {"Vzz_1e21_V_per_m2": 2.75, "asymmetry": 0.61}}}, "structure": {"origin_choice": 2, "cell": {"a": 4.442, "b": 5.485, "c": 4.755}, "sites": [["Mg", "2a", 0.25, 0.25, 0.1676], ["Cu", "4e", 0.25, 0.5002, 0.6566], ["Ag", "2b", 0.25, 0.75, 0.1777]], "relaxed_in": "r²SCAN", "starting_structure": "a calculated one from the Open Quantum Materials Database"}, "ground_state": {"method": "r²SCAN", "program": "dft", "energy_above_hull_meV_per_atom": 87, "magnetic_order": "none"}, "notes_on_the_results": {"notes": ["By Löwdin's projections, Cu's d orbitals hold 9.85 electrons, and dxy + dx²−y² − (dxz + dyz)/2 − dz² is 0.00, with z along the axis of Vzz. These counts move charge from anions to cations, so they compare only between sites with like neighbours, and to about 0.03 electron. A positive imbalance makes Vzz more positive, but uneven p orbitals, which aren't counted, often outweigh it.", "At Mg and Ag, a coarser mesh of k-points may change the gradient by up to a quarter, or by 0.04 × 10²¹ V/m² where it is small."]}, "run_times": {"this_property": ["r²SCAN single point with electric field gradients, 2 runs (8 atoms): 19 s (1,620 k-points) and 39 s (3,432 k-points) on 16 vCPUs (Intel Xeon).", "r²SCAN single point (8 atoms, 784 k-points): 89 s on 4 vCPUs (Intel Xeon).", "Together these used 21 vCPU-minutes."]}}